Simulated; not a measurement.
{"formula": "RbMnBrCl2", "space_group": "R-3m", "property": "orbital make-up of the electronic states", "method": {"name": "r²SCAN+U+rVV10 (U = 1.7 eV on Mn), with Löwdin's projections of the states", "program": "our DFT code", "known_error": "In our tests on eleven compounds of Cr to Ni, VASP's U, which acts on other orbitals than our DFT code's, gave the d states 1 to 9 points more of the valence edge, in one made the lowest empty state another band's, and moved the d states' centre up by up to 0.4 eV and the anion's p down by up to 0.6 in the five where those were compared, while another choice of orbitals often changes a share by 10 to 60% of itself."}, "notes": ["Our DFT code projects the states on free atoms' orbitals, made orthogonal by Löwdin's method, and our own script averages over energy, so counts and shares are approximate.", "A shell's centre is the mean energy of the middle 80% of its filled states, over all its element's atoms, and its marks are the means around their 10% and 90% points. Its count includes its share of the bonds, so a formally empty shell has one too.", "Energies are from the valence-band top, and states are counted down to −12 eV, or −17 for Rb 4p, Br 4p and Cl 3p. A shell may have gaps between its marks, so its centre is a mean and needn't be a level. Weight in a distant band can pull a mark far out, and the centre too.", "The U lowers the filled states of the shell that it acts on and raises the empty ones, so these figures depend on its size.", "The shares of the highest filled and the lowest empty state are means over any states that are degenerate with them. Those within 0.3 eV can differ, since a flatter band nearby can outweigh that state.", "The rest of the states lies in shells that aren't named, such as most elements' outer s, or in no orbital, as between the atoms. Most metals' empty p shells aren't projected on, so their neighbours' counts and shares take in part of that weight.", "These states are calculated without spin–orbit coupling, which would split Br 4p and Rb 4p.", "The remaining notes are on the crystal's structure and ground state.", "In our tests on five chlorides and bromides, the gap in r²SCAN with a U was up to 1.5 eV too narrow.", "r²SCAN+U+rVV10 can choose the wrong magnetic order, or give one to a crystal that really has none."], "structure": {"cell": {"a": 7.254, "c": 27.712}, "sites": [["Rb", "3a", 0, 0, 0], ["Rb", "6c", 0, 0, 0.2194], ["Mn", "3b", 0, 0, 0.5], ["Mn", "6c", 0, 0, 0.3902], ["Br", "9e", 0.5, 0, 0], ["Cl", "18h", 0.1612, 0.8388, 0.5549]], "relaxed_in": "r²SCAN+U+rVV10 (U = 1.7 eV on Mn)", "starting_structure": "a calculated one, made by putting other elements into a structure from the Materials Project or the Crystallography Open Database and relaxing it with the learned potential PET-OMat"}, "values": {"filled_shells": {"Rb 4p": {"electrons_per_atom": 6.0, "centre_eV": -9.57, "lower_mark_eV": -9.6, "upper_mark_eV": -9.5}, "Mn 3d": {"electrons_per_atom": 5.2, "centre_eV": -2.82, "lower_mark_eV": -4.0, "upper_mark_eV": -0.6}, "Br 4p": {"electrons_per_atom": 5.7, "centre_eV": -1.65, "lower_mark_eV": -3.7, "upper_mark_eV": -0.4}, "Cl 3p": {"electrons_per_atom": 5.7, "centre_eV": -2.25, "lower_mark_eV": -3.9, "upper_mark_eV": -0.9}}, "shares_within_0.3_eV_of_the_valence_band_top_percent": {"Cl 3p": 38, "Mn 3d": 30, "Br 4p": 30, "the rest": 2}, "shares_within_0.3_eV_of_the_conduction_band_bottom_percent": {"Mn 3d": 89, "Cl 3p": 2, "Br 4p": 1, "the rest": 8}, "shares_of_the_highest_filled_state_percent": {"Br 4p": 42, "Cl 3p": 30, "Mn 3d": 27, "the rest": 1}, "shares_of_the_lowest_empty_state_percent": {"Mn 3d": 82, "Cl 3p": 3, "the rest": 14}}, "ground_state": {"method": "r²SCAN+U+rVV10", "program": "our DFT code", "energy_above_hull_meV_per_atom": 23, "magnetic_order": "antiferromagnetic"}, "notes_on_the_results": {"notes": ["The highest energy at which Rb 4p holds most of the states is −9.50 eV, and the next band begins 4.70 eV above that."]}, "run_times": {"this_property": ["Our DFT code, r²SCAN+U+rVV10 single point with density of states (30 atoms, 4×4×4 k-mesh, 9×9×9 k-mesh for the density of states, spin-polarised): 4.4 min on 16 vCPUs (AMD EPYC)."]}}